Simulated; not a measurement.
{"formula": "CsTlSnS3", "space_group": "P-1", "property": "Mössbauer parameters", "of": {"nucleus": "119Sn"}, "method": {"name": "r²SCAN+rVV10", "program": "dft", "known_error": "In our tests its isomer shifts missed 27 measured ones by 0.12 mm/s on average, and its splittings were typically a quarter off, and too large for tin(II)."}, "notes": ["The parameters are for atoms at rest. Velocities are for the γ ray of 23.87 keV. The splitting has the sign of eQVzz, for the excited level's tabulated quadrupole moment Q of −132 mb (Stone, IAEA, INDC(NDS)-0833, 2021).", "The isomer shift is against CaSnO₃ or SnO₂, from the density at the nucleus by a straight line that is fitted to the measured shifts of 27 sites. How well it ranks similar crystals hasn't been tested.", "Spin–orbit coupling is left out, which can move the gradients at and beside Tl and Sn. In our tests it moved some heavy elements' by next to nothing, and Bi's in Bi₂Se₃ by over half.", "The remaining notes are on the crystal's structure and ground state.", "The gap in r²SCAN+rVV10 is typically 20 to 30% too narrow, by our tests."], "values": {"sites": {"Sn": {"isomer_shift_mm_per_s": 1.33, "quadrupole_splitting_mm_per_s": -1.14, "Vzz_1e21_V_per_m2": 12.6, "asymmetry": 0.77, "Vzz_axis": "at 90° to its shortest bond (to S)"}}}, "structure": {"cell": {"a": 7.035, "b": 7.435, "c": 8.817, "alpha": 75.19, "beta": 67.4, "gamma": 65.79}, "sites": [["Cs", "2i", 0.2159, 0.4302, 0.1722], ["Tl", "2i", 0.4173, 0.8024, 0.3853], ["Sn", "2i", 0.128, 0.9511, 0.8018], ["S", "2i", 0.164, 0.1911, 0.5716], ["S", "2i", 0.2547, 0.9821, 0.0163], ["S", "2i", 0.3001, 0.6206, 0.7388]], "relaxed_in": "r²SCAN+rVV10", "starting_structure": "a guess, made by putting other elements into another crystal's structure, and relaxing or resizing it with learned potentials"}, "ground_state": {"method": "r²SCAN+rVV10", "program": "dft", "energy_above_hull_meV_per_atom": 9, "magnetic_order": "none"}, "notes_on_the_results": {"notes": ["By Löwdin's projections, Sn's valence shell holds 1.15 s and 1.99 p electrons, of which the p orbital along the axis of Vzz holds 0.64 electrons, and the two across it 0.68 each on average. These counts move charge from anions to cations, so they compare only between sites with like neighbours, and to about 0.03 electron. In our tests an imbalance of under 0.2 electron followed the gradient poorly. In a few test crystals an s electron was worth about +3.6 mm/s of shift, and a p electron −0.4."]}, "run_times": {"this_property": ["r²SCAN+rVV10 single point with electric field gradients (12 atoms, 120 k-points): 7 s on 16 vCPUs (AMD EPYC).", "r²SCAN+rVV10 single point (12 atoms, 120 k-points): 20 s on 16 vCPUs (Intel Xeon).", "Together these used 7.2 vCPU-minutes."]}}